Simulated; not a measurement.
{"film": "amorphous InGaZnO₄ of low density (5.53 g/cm³)", "defect": "one H in an oxygen vacancy", "method": "Plane-wave PAW DFT in VASP 6.6.1, with the potentials In_d, Ga_d_GW, Zn, O and H, at 450 eV, in a periodic amorphous cell of about 72 metal atoms, made self-consistent at the one k-point (¼, ¼, ¼). Each run begins with a rough one in PBEsol, which in a charged cell gives a BRMIX warning, as it starts from neutral atoms. Every run is a single point at a structure that r²SCAN relaxed in our DFT code, in a cell that a learned potential had quenched. A defect's structure is a minimum from a search about one site. It needn't be the lowest there, nor its charge the stable one. The cell has one defect for about 100 O, and a uniform background cancels any charge. Its O are matched to the perfect film's by the least movement, which also names any vacant site, and a distance from the defect is from the nearest of that site and its H. r²SCAN and LAK are meta-GGAs, and HSE06 is a screened hybrid. A shift is a core electron's binding energy, as XPS sees it, less its element's mean in the perfect cell. An initial-state shift has no hole, and is that of the depth of r²SCAN's 1s level, for the metals too. A shift with the hole comes from the cost in total energy of taking an electron from one atom's O 1s, In 3d, Ga 2p or Zn 2p shell and out of the cell, while the valence electrons relax, without spin, and the atoms and the other core electrons are held. That cost less the 1s level's depth is set against its mean over eight O, or two atoms of that metal, drawn at random from the perfect cell, and the difference is added to the initial-state shift. A defect's cell is aligned with the perfect one on the levels of the half of the atoms that lie furthest from the defect. The atoms described are any hydroxyl's O, the nearest metal to any H on metal and, where electrons are trapped, the nearby metal or pair of metals whose spheres gain most s electrons in r²SCAN. Beside an H, those must also match the metals that hold the electrons in our DFT code. If that leaves no O or no metal, the most changed one is added, which is that within 4 Å whose 1s level the defect moves most, up or down. In, Ga and Zn count as bonded to O within 2.65, 2.35 and 2.5 Å, and to H within 2.45, 2.2 and 2.25, and H to O within 1.3.", "film's_making": "The film is modelled by 8 cubic, periodic and stoichiometric cells of 168 atoms, with no surface and no hydrogen of their own. A learned potential cooled each from a melt, at 10 K/ps from 1,900 to 700 K, in a swollen box that it then released, which left it less dense, with wider voids. r²SCAN relaxed the cells to zero pressure, though a cube keeps a shear stress of about 1 GPa, and aged them: it put a vacancy (neutral, and +2) or a proton at each O, or a hydride beside each metal atom, relaxed, undid that and relaxed again, and kept any form that was over 0.04 eV lower with no O–O or metal–metal bond. A wider search can still find lower ones. A sputtered or ALD film isn't made so, and its structure may differ.", "known_errors": "An initial-state shift can have the wrong sign beside a defect: in our first 450 or so defects, r²SCAN's hole added 0.4 to 1.0 eV at a hydroxyl, and took 0.3 to 1.0 eV from a metal with trapped electrons, 0.2 ± 0.1 from a hydride's metal and 0.1 ± 0.2 from an O beside a vacancy. Beside a charged defect that was alone, with no free carriers, the shifts would be roughly 0.2 eV higher for each positive charge and lower for each negative one, which can be 100% of them, and that isn't added. The few drawn atoms leave the zero of the shifts with a hole unsure by about 0.04 eV, or 8% of a shift of 0.5 eV. In five defects' cells, a cutoff of 600 eV or four k-points moved r²SCAN's shifts by at most 0.01 eV, or 2% of their mean size. Between gases, such shifts were within about 5% of those of PySCF with all electrons, though each metal had only two or three gases. No larger cell was tried, and no second code has repeated a film.", "lab_check": "Against hydroxyls' measured O 1s shifts in eight crystalline hydroxides and oxyhydroxides, r²SCAN's were 14% (0.16 eV) off on average, mostly too small, which passes our bar of 25%. LAK's and HSE06's were 12% off. In amorphous InGaZnO₄, ZnGa₂O₄ and ZnAl₂O₄, seven separations of O 1s from a metal's line, less the same in that metal's own oxide, were 92% (0.23 eV) off in r²SCAN, which misses that bar, though the sources themselves scatter by 0.1 to 0.3 eV. The shifts of metal–metal bonds in GaSe and InSe had the right sign and were 33% too small, but are too few for a test. No shift at a vacancy or a hydride was checked.", "series": "XPS shifts: single H atoms in oxygen vacancies in amorphous InGaZnO₄ of low density (5.53 g/cm³)", "cell": {"name": "cell 8, site 85", "atoms_with_no_defect": "In24 Ga24 Zn24 O96", "side_Å": 13.19, "film's_density_g/cm³": 5.53}, "charge": "−1", "hydrogen_is": "H on metal", "metals_about_the_vacant_site_in_the_perfect_film": "In2Zn", "atoms_within_4_Å_of_the_defect_or_described_below,_by_their_numbers_in_this_cell,_xyz_in_Å": "the vacant site: 0.46 0.23 0.25; H 167: 0.00 0.00 0.00; In 15: -0.24 -1.78 0.17; In 21: -0.35 1.87 -0.44; O 130: 1.03 1.95 1.21; Zn 57: 2.86 1.40 0.23; O 149: -1.77 -1.27 -1.69; O 152: 0.32 1.32 -2.40; O 135: -2.21 -1.33 1.17; O 72: 1.58 -2.35 1.15; Zn 61: -0.94 0.03 -3.00; O 127: -2.64 1.51 -0.92; O 116: 3.29 0.47 1.97; O 81: 0.42 -2.98 -1.48; In 12: -3.42 -0.57 -0.55; O 124: -1.78 2.75 1.33; In 16: 2.02 1.52 3.19; Zn 69: 2.90 -1.46 2.25; O 153: 3.83 0.14 -0.97; O 136: -1.48 0.63 3.28; O 118: 1.32 -0.73 3.77; Ga 41: -2.91 -0.26 2.56; O 110: -0.41 3.88 -0.93; O 138: -1.00 -3.69 0.93; Zn 56: 1.58 3.87 1.28; Ga 37: 2.90 3.43 -1.13", "about_this_form": ["A wider search in r²SCAN has since found a lower form at this site and charge.", "In r²SCAN this form's highest filled level lies over the conduction edge or within 0.3 eV of it, so in a larger cell the band may take its electrons.", "Its H is bonded as at charge +1, and metals nearby trap the two further electrons. Except in Ga-rich films with no In, such forms nearly always lie over their site's form at +1 in HSE06, even with the Fermi level at the conduction edge."], "atoms": [{"line": "O 1s of atom 130", "is": "the most changed O within 4 Å", "neighbours_(and_how_many_O_each_metal_has)": "Zn at 2.00 Å (4 O), Zn at 2.15 Å (3 O), In at 2.15 Å (5 O), In at 2.25 Å (5 O)", "from_the_defect_Å": 2.05, "in_the_perfect_film": "Ga at 1.84 Å (4 O), Zn at 1.98 Å (4 O), Zn at 1.99 Å (4 O), In at 2.28 Å (6 O)", "moved_from_there_Å": 1.62, "initial-state_shift_in_r²SCAN_eV": -0.38, "of_which_the_change_from_the_perfect_film_eV": -0.46, "shift_with_the_hole_eV": {"r²SCAN": -0.95, "LAK": -1.02, "HSE06": -1.02}}, {"line": "In 3d of atom 15", "is": "the nearest metal to an H on metal", "neighbours": "O at 2.14, 2.16, 2.20, 2.25 and 2.45 Å; H at 1.80 Å; nearest metal Ga at 3.10 Å", "from_the_defect_Å": 1.8, "in_the_perfect_film": "O at 2.05, 2.17, 2.18, 2.21, 2.24 and 2.42 Å; nearest metal Ga at 3.12 Å", "moved_from_there_Å": 0.07, "initial-state_shift_in_r²SCAN_eV": 0.35, "of_which_the_change_from_the_perfect_film_eV": 0.55, "shift_with_the_hole_eV": {"r²SCAN": 0.1, "LAK": 0.12, "HSE06": 0.1}}, {"line": "Ga 2p of atom 37", "is": "a metal with a share of the trapped electrons", "neighbours": "O at 1.88, 1.92 and 1.95 Å; nearest metal Zn at 2.44 Å", "from_the_defect_Å": 4.25, "in_the_perfect_film": "O at 1.83, 1.84, 1.85 and 1.87 Å; nearest metal Zn at 2.73 Å", "moved_from_there_Å": 0.31, "s_electrons_gained_in_r²SCAN": 0.13, "initial-state_shift_in_r²SCAN_eV": -0.36, "of_which_the_change_from_the_perfect_film_eV": -0.18, "shift_with_the_hole_eV": {"r²SCAN": -0.95, "LAK": -0.96, "HSE06": -1.08}}, {"line": "Zn 2p of atom 57", "is": "a metal with a share of the trapped electrons", "neighbours": "O at 1.99, 2.02 and 2.15 Å; nearest metal Ga at 2.44 Å", "from_the_defect_Å": 2.67, "in_the_perfect_film": "O at 1.95, 1.96, 1.98 and 1.99 Å; nearest metal Zn at 3.07 Å", "moved_from_there_Å": 0.89, "s_electrons_gained_in_r²SCAN": 0.08, "initial-state_shift_in_r²SCAN_eV": 0.57, "of_which_the_change_from_the_perfect_film_eV": 0.9, "shift_with_the_hole_eV": {"r²SCAN": -0.02, "LAK": -0.05, "HSE06": -0.08}}], "other_atoms_within_4_Å": {"columns": "the atom (and its neighbours), its distance from the defect in Å, its initial-state shift in r²SCAN, and the change in that from the perfect film, in eV", "rows": ["In 21 (5 O and 1 H, was 6 O) 1.95 0.37 0.51", "O 149 (In3Zn) 2.75 -0.17 0.03", "O 152 (In2Zn) 2.76 -0.22 0.20", "O 135 (In2Ga2) 2.83 0.10 0.13", "O 72 (InGaZn) 2.96 -0.15 0.12", "Zn 61 (4 O) 3.15 -0.19 0.14", "O 127 (In2Ga2) 3.18 0.75 0.15", "O 116 (InZn3) 3.32 0.05 -0.07", "O 81 (In4) 3.35 0.02 0.11", "In 12 (6 O) 3.51 0.46 0.11", "O 124 (In3Ga) 3.54 0.22 -0.01", "In 16 (5 O) 3.57 0.26 -0.27", "Zn 69 (5 O) 3.57 0.11 0.10", "O 153 (GaZn2) 3.59 -0.12 -0.10", "O 136 (InGa2) 3.62 0.01 0.09", "O 118 (InGa2Zn) 3.75 0.07 0.13", "Ga 41 (4 O) 3.88 -0.21 0.11", "O 110 (In2Zn) 3.93 -0.51 0.12", "O 138 (In2GaZn) 3.94 0.18 0.15", "Zn 56 (4 O) 3.95 0.10 -0.08"]}, "initial-state_shifts_in_r²SCAN_of_the_cell's_95_O": {"mean_change_from_the_perfect_film_of_the_14_within_4_Å_eV": 0.04, "greatest_eV": {"here": 1.2, "at_the_same_sites_in_the_perfect_film": 1.15}, "number_over_+0.8_eV": {"here": 3, "at_the_same_sites_in_the_perfect_film": 2}}, "rough_addition_to_the_shifts_beside_the_defect_if_it_were_alone,_with_no_background_or_free_carriers,_as_a_point_charge_in_the_film's_calculated_static_permittivity_eV": -0.24, "mean_seconds_for_one_hole_on_16_vCPUs,_with_the_last_two_starting_from_r²SCAN's_orbitals": {"the start in PBEsol": 310, "r²SCAN": 551, "LAK": 685, "HSE06": 3057}, "run_times": ["r²SCAN ground state, with core levels and field gradients, in VASP, 2 runs (168 atoms): 751 to 925 s each on 16 vCPUs (AMD EPYC).", "single points with a core hole in r²SCAN, then LAK, then HSE06, in VASP, 4 runs (168 atoms): 3,072 to 6,483 s each on 16 vCPUs (AMD EPYC, Intel Xeon).", "LAK ground state, with core levels and field gradients, in VASP (168 atoms): 980 s on 16 vCPUs (Intel Xeon).", "HSE06 ground state, with core levels and field gradients, in VASP (168 atoms): 2,871 s on 16 vCPUs (Intel Xeon)."]}